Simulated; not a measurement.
{"formula": "K2TeBr4", "space_group": "I4/mmm", "property": "refractive index and optical absorption", "method": {"name": "r²SCAN+rVV10 by independent particles, moved to HSE06's gap, without excitons, local fields, phonons or spin–orbit coupling", "program": "dft", "known_error": "In our tests on 54 crystals with direct gaps over 1.2 eV, it missed the refractive index measured below the gap by 3% on average, while Abbe numbers were about a quarter too high, and absorption near the edge was often only half the measured."}, "notes": ["Local fields, which are strong in a molecule or a molecular ion, would lower the index most along its bonds, and can halve the birefringence. If p, d or f levels of Te form a band edge, spin–orbit coupling mixes them, which can brighten a weak or forbidden transition, though not one that parity forbids, and can shrink the spread between polarisations.", "The onsets share the error of HSE06's gap. In our tests on 150 semiconductors to which it gave 1 to 4 eV, HSE06 missed the measured gap by 0.3 eV on average, and was up to about 1 eV too narrow in ionic ones.", "Coordinates of k are in the reciprocal axes of the conventional cell.", "The remaining notes are on the crystal's structure and ground state.", "The gap of a halide in r²SCAN+rVV10 is typically 25 to 35% too narrow, by our tests."], "values": {"refractive_index_at_long_wavelengths": 2.01, "electronic_permittivity": 4.05, "refractive_index_at_589_nm": 2.12, "refractive_index_at_589_nm_by_polarisation": {"across c": 2.3, "along c": 1.71}, "birefringence_at_long_wavelengths": 0.481, "birefringence_at_589_nm": 0.59, "abbe_number": null, "onset_of_direct_absorption_at_1_per_μm_eV": 2.84, "onset_above_band_gap_eV": 0.26, "onset_of_direct_absorption_at_10_per_μm_eV": 3.96, "direct_absorption_at_589_nm_per_μm": 0, "efficiency_of_an_ideal_solar_cell_0.5_μm_thick_by_direct_absorption_percent": 5.3}, "structure": {"cell": {"a": 7.632, "c": 8.272}, "sites": [["K", "4d", 0, 0.5, 0.25], ["Te", "2a", 0, 0, 0], ["Br", "8h", 0.2559, 0.2559, 0]], "relaxed_in": "r²SCAN+rVV10", "starting_structure": "a calculated one from the Alexandria database"}, "ground_state": {"method": "r²SCAN+rVV10", "program": "dft", "energy_above_hull_meV_per_atom": 45, "magnetic_order": "none"}, "notes_on_the_results": {"notes": ["Every transition is moved up by 0.68 eV, which makes the least direct gap 2.69 eV, as in HSE06. The band gap in HSE06 is 2.57 eV, and without phonons nothing is absorbed between the two.", "The transition across r²SCAN+rVV10's least direct gap, at a point near k = (0.61, 0, 0), is weak: its Kane energy 2|p|²/m is 0.06 eV, as a mean over polarisations (0.00 across c and 0.17 along c). The first transition at that point whose mean Kane energy is 1 eV or more lies 1.32 eV higher.", "Some polarisation reaches 1 per μm at 2.70 eV, and at 2.95 eV all of them do, a spread of 0.25 eV. By axis, it is first reached at 2.95 eV across c and 2.70 eV along c.", "Up to 10 eV, the mean ε₂, smoothed by 0.1 eV, has 5 peaks, of which the lowest in energy and the most prominent are 0.21 at 3.1 eV, 8.0 at 4.4 eV, 5.8 at 5.0 eV and 5.0 at 9.5 eV.", "The mean index rises by 0.1039 from 656 to 486 nm, for an Abbe number of 10.8, which doesn't count, since the crystal absorbs at or near those wavelengths.", "Sunlight (AM1.5G) offers 5.3 mA/cm² above the band gap of 2.57 eV, of which a film 500 nm thick on a mirror, with no reflection at its front, absorbs 2.5 by direct transitions. With only the radiative loss of a perfect absorber with that gap, a film's efficiency would be 5.3%."]}, "run_times": {"this_property": ["HSE06 single point with band energies (7 atoms, 45 k-points, bands at 7 k-points): 13 s on 16 vCPUs (Intel Xeon).", "r²SCAN+rVV10 single point with independent-particle optics (7 atoms, 4×4×4 k-mesh, 73 bands, k·p interpolation between the k-points): 62 s on 4 vCPUs (Intel Xeon).", "r²SCAN+rVV10 single point with independent-particle optics (7 atoms, 4×4×4 k-mesh, 1 k-point for the optics, 15 empty bands): 23 s on 4 vCPUs (Intel Xeon).", "Together these used 9.1 vCPU-minutes."]}}